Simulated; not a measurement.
{"formula": "Ba12Ag2Au5", "space_group": "C2/m", "property": "orbital make-up of the electronic states", "method": {"name": "r²SCAN, with Löwdin's projections of the states", "program": "our DFT code", "known_error": "In our tests on 61 crystals, our DFT code and VASP agreed within 0.05 eV on a centre and 1 point on a share nine times in ten, but another choice of orbitals often changes a share by 10 to 60% of itself, and typically moves a centre by 0.1 eV, or by 0.3 for an early metal's d and 0.7 for a metal's p."}, "notes": ["Our DFT code projects the states on free atoms' orbitals, made orthogonal by Löwdin's method, and our own script averages over energy, so counts and shares are approximate.", "The values leave out spin–orbit coupling."], "caution": "Some of these results are doubtful; see the notes after them.", "structure": {"cell": {"a": 17.365, "b": 8.823, "c": 11.883, "beta": 107.83}, "sites": [["Ba", "4i", 0.0802, 0, 0.8017], ["Ba", "4i", 0.4608, 0, 0.1634], ["Ba", "8j", 0.1307, 0.252, 0.4994], ["Ba", "8j", 0.1901, 0.2439, 0.1525], ["Ag", "4g", 0, 0.1655, 0], ["Au", "2c", 0, 0, 0.5], ["Au", "4i", 0.2658, 0, 0.0105], ["Au", "4i", 0.2822, 0, 0.6329]], "relaxed_in": "r²SCAN", "starting_structure": "a calculated one from the Alexandria database"}, "values": {"filled_shells": null, "shares_at_the_fermi_level_percent": null}, "ground_state": {"method": "r²SCAN", "program": "our DFT code", "energy_above_hull_meV_per_atom": 55, "magnetic_order": "none"}, "notes_on_the_results": {"notes": ["A run for this analysis departs from the ground state's: a moment differs by 0.43 μB. So one of the two isn't converged, or they are in different states. For that reason its figures, which follow, don't count as the crystal's values. Filled states per atom, of the shells that this analysis covers, with their centre, and in brackets their mean energies around the 10% and the 90% mark: Ba 5p, 6.0 electrons at −14.61 eV (−14.86 to −14.41); Ag 4d, 9.9 electrons at −5.02 eV (−5.36 to −4.66); Au 5d, 9.8 electrons at −4.78 eV (−4.99 to −4.54). Energies are from the Fermi level, and states are counted down to −12 eV, or −17 for Ba 5p. A shell may have gaps between its marks, and a little weight in a distant band can pull either one far out.", "A run for this analysis departs from the ground state's: a moment differs by 0.43 μB. So one of the two isn't converged, or they are in different states. For that reason its figures, which follow, don't count as the crystal's values. States at the Fermi level, per eV and per atom of each element: Ba 5d 0.909, Ag 4d 0.019 and Au 5d 0.029. So the states there are 70% Ba 5d, 1% Au 5d and 29% in other orbitals. The d shell of Ba is wide enough to take in part of its neighbours' states, so its share can be too high. All the states, of both spins, per eV and atom: 0.826 at the Fermi level. Below it they average 0.790 over 0.3 eV and 0.592 over 1.5 eV, and above it 1.017 and 1.357. Within 1.5 eV of the Fermi level, and averaged over about 0.1 eV, that density is highest (1.78) at +0.85 eV. It is lowest (0.13) at the lower end of that range.", "The remaining notes are on the crystal's structure and ground state.", "No moments are counted, by the atomic spheres and the net moment, but the run that gives the ground state's energy is spin-polarised, which the real crystal may not be. Its spin density's absolute value adds up to 0.08 μB per atom. Other results here may be for a state without spin."]}, "run_times": {"this_property": ["Our DFT code, r²SCAN single point with density of states, 4 runs (19 atoms, 486-point k-mesh for the density of states, spin-polarised): from 13 min (100 k-points) to 25 min (245 k-points) on 16 vCPUs (Intel Xeon), summing to 71 min.", "Of these, the runs added for the analysis of the shells (methods run: r²SCAN) used 10 vCPU-hours.", "Of these, the runs added for the analysis of the Fermi level (methods run: r²SCAN) used 8.8 vCPU-hours.", "A calculation may also rest on runs that weren't added for it."]}}